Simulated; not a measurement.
{"formula": "Ba4SrHf5O15", "space_group": "R-3m", "property": "Bader charges", "method": {"name": "r²SCAN, with Bader's analysis of the density", "program": "our DFT code", "known_error": "In our tests on over 100 crystals, our DFT code's and VASP's mean charges of an element differed by 0.01 e in the median, and by about 0.3 e at most, in perchlorates, where our DFT code's match a calculation with all the electrons."}, "notes": ["A Bader charge is not an oxidation state: in a salt it's usually smaller, and in an alloy it also counts how the atoms share the space.", "Our own script averages the atoms' charges, and gives any maximum of the density on a bond between two like atoms of a non-metal or metalloid to those atoms.", "The values leave out spin–orbit coupling.", "The remaining notes are on the crystal's structure and ground state.", "The gap in r²SCAN is typically 20 to 30% too narrow, by our tests."], "structure": {"cell": {"a": 5.892, "c": 36.061}, "sites": [["Ba", "6c", 0, 0, 0.1999], ["Ba", "6c", 0, 0, 0.3996], ["Sr", "3a", 0, 0, 0], ["Hf", "3b", 0, 0, 0.5], ["Hf", "6c", 0, 0, 0.0995], ["Hf", "6c", 0, 0, 0.3003], ["O", "9e", 0.5, 0, 0], ["O", "18h", 0.1654, 0.8346, 0.9341], ["O", "18h", 0.1666, 0.8334, 0.1332]], "relaxed_in": "r²SCAN", "starting_structure": "a calculated one from the Materials Project"}, "values": {"mean_charges_e": {"Ba": 1.57, "Sr": 1.65, "Hf": 2.68, "O": -1.42}, "mean_basin_volumes_Å3": {"Ba": 22.1, "Sr": 17.5, "Hf": 9.7, "O": 13.8}}, "ground_state": {"method": "r²SCAN", "program": "our DFT code", "energy_above_hull_meV_per_atom": 9, "magnetic_order": "none"}, "run_times": {"this_property": ["Our DFT code, r²SCAN single point with Bader charges (25 atoms, 100 k-points): 43 s on 4 vCPUs (AMD EPYC)."]}}